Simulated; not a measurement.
{"case": "C in place of Ge or Si at the interface of Si₀.₅Ge₀.₅ on Si(111)", "method": "The results below are calculated by density functional theory, and not measured. Each follows the name of its functional. The learned potential PET-MAD relaxed 272 starting structures. From its lowest, r²SCAN in our DFT code (PAW, 500 eV, Gaussian smearing of 0.1 eV) relaxed 17 to 0.02 eV/Å on a shifted 3×3 k-mesh, and gave the listed sites' values on 6×6. The cell keeps the clean superlattice's size. HSE06, also in our DFT code, ran on the whole cell at r²SCAN's structures. Its value is its difference from r²SCAN on 3×3, added to r²SCAN's. Taking that on 2×2 instead moves the energies and shifts that are given by up to 0.01 eV. Band edges are the bulk crystal's in the same functional, placed in the cell by the potential at its atoms. For the lower density, only each region's lowest site, and any undistorted rival of a distorted one, were relaxed again by r²SCAN in a wider cell, with spin where they had it and values on 3×3. The meshes leave a change of under about 0.03 eV between the densities unresolved. A site has spin only where a moment is given. Nothing has spin–orbit coupling.", "check_against_measurements": "Eight partition energies, of B, P and As between Si or Ge and SiGe and of Be and Zn at junctions on GaAs and InP, were compared with values worked out from measured concentrations, after scaling to the measured alloy where that differed. r²SCAN had the preferred side right in all eight and missed them by 0.05 eV (root mean square), and HSE06 by 0.07 eV, against 0.12 eV for guessing no preference. Arsenic was tested only against Ge, and the values on Si are means over two ordered alloys, of which that with 25% Ge gave P no preference. No measurement tested the segregation energies to the interface itself, the shifts, the offsets, any interstitial, any other dopant or host, or any other sort of junction.", "numerical_checks": "In 13 cases at such junctions, r²SCAN single points in VASP came within 0.02 eV of our DFT code's for one segregation energy each and any shift, and a finer k-mesh moved those by up to 0.02 eV. A longer search found no lower site for that energy. In eight more, with Li, Na, Cu, Br, Tl, Pb, Sc and Cd, r²SCAN in VASP came within 0.03 eV.", "limits": "This is one ordered interface at 0 K, with one dopant atom in each cell. It has no steps, dislocations, vacancies, clusters or second phases, which can dominate a real sample, and nothing tests whether so much of the dopant would dissolve.", "interface": "Calculated figures here are r²SCAN's, unless another method is named. The cell is a coherent (111) superlattice of 28 Å of Si and 29 Å of Si₀.₅Ge₀.₅, in the diamond structure, at r²SCAN's lattice constant of Si (a = 5.444 Å). The Si₀.₅Ge₀.₅ is compressed by 1.9% in the plane. The Si₀.₅Ge₀.₅ is an ordered stand-in for the random alloy, in which every atom has two Ge and two Si neighbours. The interfaces lie between bilayers. The atoms and the period were relaxed in r²SCAN from the ideal lattice's sites. No intermixed or stepped interface was tried, and there are no dislocations.", "definitions": "The segregation energy is that of the cell with C on the lowest site found at the interface, less that with it on the lowest found in one side's interior, both in place of Ge or Si. It is negative where the dopant prefers the interface, which reaches from about 4.5 Å under the boundary to 3.2 Å over it. The boundary is the height at which Si, below, meets Si₀.₅Ge₀.₅. The energies in sites count from that lowest site at the interface. Every cell is neutral and has one dopant, so in an interior too the dopants form a sheet. Its carriers can pass to the other side, 1 to 2 nm away, so that reference isn't a bulk crystal's at a set Fermi level. The shift is the rise that the dopant gives to the bands of Si₀.₅Ge₀.₅ against those of Si, from the electrostatic potential at each side's deep atoms, followed along its slope to the boundary. Only one of the cell's two interfaces is doped. An offset is the edge of Si₀.₅Ge₀.₅ less that of Si. C was also tried as an interstitial, with DFT only where the potential put that near the lowest. Sites that replace different atoms are compared at the chemical potentials that the crystals Si and SiGe set.", "warnings": ["The alloy is one ordered arrangement. In r²SCAN two such alloys on Si departed from a steady trend with Ge by about 0.1 eV in the conduction offset and 0.06 eV in donors' energies, so smaller values needn't have a random alloy's sign."], "dopant_density_in_1e14_per_cm2": 1.95, "segregation_energy_eV": {"from the interior of Si": {"r2SCAN": -0.08, "HSE06": -0.09}, "from the interior of Si₀.₅Ge₀.₅": {"r2SCAN": -0.13, "HSE06": -0.12}}, "band_offset_shift_eV": {"r2SCAN": -0.08, "HSE06": -0.08}, "lowest_site_at_the_interface": {"relaxed_in": "r2SCAN", "place": "the first atomic layer of Si₀.₅Ge₀.₅", "sort": "in place of Si", "height_over_the_boundary_A": 1.2, "neighbours": "3 Si at 1.98 to 2.04 Å and 1 Ge at 2.19 Å", "replaces_atom": 74}, "partition_energy_eV": {"inside Si₀.₅Ge₀.₅ less inside Si": {"r2SCAN": 0.05, "HSE06": 0.03}}, "band_offsets_eV": {"r2SCAN": {"clean": {"valence": 0.41, "conduction": 0.07}, "doped": {"valence": 0.33, "conduction": -0.01}}, "HSE06": {"clean": {"valence": 0.45, "conduction": 0.04}, "doped": {"valence": 0.37, "conduction": -0.04}}}, "at_a_lower_density_in_r2SCAN": {"dopant_density_in_1e14_per_cm2": 0.65, "segregation_energy_eV": {"from the interior of Si": -0.05, "from the interior of Si₀.₅Ge₀.₅": -0.09}, "band_offset_shift_eV": -0.01, "neighbours_at_the_interface": "3 Si at 1.99 to 2.00 Å and 1 Ge at 2.11 Å"}, "sites": [{"relaxed_in": "r2SCAN", "place": "the interior of Si", "sort": "in place of Si", "height_over_the_boundary_A": -14.6, "neighbours": "4 Si at 1.99 to 2.08 Å", "replaces_atom": 33, "counts_as_the_interface": false, "energy_eV": {"r2SCAN": 0.08, "HSE06": 0.09}}, {"relaxed_in": "r2SCAN", "place": "the sixth atomic layer of Si", "sort": "in place of Si", "height_over_the_boundary_A": -8.3, "neighbours": "4 Si at 1.99 to 2.08 Å", "replaces_atom": 49, "counts_as_the_interface": false, "energy_eV": {"r2SCAN": 0.08}}, {"relaxed_in": "r2SCAN", "place": "the third atomic layer of Si", "sort": "in place of Si", "height_over_the_boundary_A": -4.3, "neighbours": "4 Si at 1.98 to 2.08 Å", "replaces_atom": 64, "counts_as_the_interface": true, "energy_eV": {"r2SCAN": 0.05}, "band_offset_shift_eV": {"r2SCAN": null}}, {"relaxed_in": "r2SCAN", "place": "the second atomic layer of Si", "sort": "in place of Si", "height_over_the_boundary_A": -2.0, "neighbours": "4 Si at 1.98 to 2.08 Å", "replaces_atom": 68, "counts_as_the_interface": true, "energy_eV": {"r2SCAN": 0.01, "HSE06": 0.02}, "band_offset_shift_eV": {"r2SCAN": -0.07, "HSE06": -0.06}}, {"relaxed_in": "r2SCAN", "place": "the first atomic layer of Si", "sort": "in place of Si", "height_over_the_boundary_A": -1.2, "neighbours": "4 Si at 1.99 to 2.09 Å", "replaces_atom": 70, "counts_as_the_interface": true, "energy_eV": {"r2SCAN": 0.12}, "band_offset_shift_eV": {"r2SCAN": 0.02}}, {"relaxed_in": "r2SCAN", "place": "the first atomic layer of Si₀.₅Ge₀.₅", "sort": "in place of Si", "height_over_the_boundary_A": 1.2, "neighbours": "3 Si at 1.98 to 2.04 Å and 1 Ge at 2.19 Å", "replaces_atom": 74, "counts_as_the_interface": true, "energy_eV": {"r2SCAN": 0.0, "HSE06": 0.0}, "band_offset_shift_eV": {"r2SCAN": -0.08, "HSE06": -0.08}}, {"relaxed_in": "r2SCAN", "place": "the first atomic layer of Si₀.₅Ge₀.₅", "sort": "in place of Ge", "height_over_the_boundary_A": 1.2, "neighbours": "3 Si at 1.98 to 2.05 Å and 1 Ge at 2.18 Å", "replaces_atom": 76, "counts_as_the_interface": true, "energy_eV": {"r2SCAN": 0.02}, "band_offset_shift_eV": {"r2SCAN": -0.07}}, {"relaxed_in": "r2SCAN", "place": "the interior of Si₀.₅Ge₀.₅", "sort": "in place of Si", "height_over_the_boundary_A": 14.1, "neighbours": "2 Si at 1.98 to 2.02 Å and 2 Ge at 2.15 Å", "replaces_atom": 105, "counts_as_the_interface": false, "energy_eV": {"r2SCAN": 0.13}}, {"relaxed_in": "r2SCAN", "place": "the interior of Si₀.₅Ge₀.₅", "sort": "in place of Ge", "height_over_the_boundary_A": 14.1, "neighbours": "2 Si at 1.97 to 2.02 Å and 2 Ge at 2.15 to 2.16 Å", "replaces_atom": 106, "counts_as_the_interface": false, "energy_eV": {"r2SCAN": 0.13, "HSE06": 0.12}}], "change_in_an_electrons_potential_energy": {"about": "In r²SCAN, with the dopant on that lowest site: the median over the other atoms in slices of 4 Å, against the deep atoms of Si.", "height_over_the_boundary_A": [-27, -22, -17, -14, -10, -6, -2, 2, 6, 10, 15, 18, 22, 26], "eV": [-0.02, -0.01, -0.01, 0.0, 0.01, 0.03, 0.05, -0.07, -0.01, -0.04, -0.04, -0.04, -0.03, -0.03]}, "why_null": ["For a shift in sites: the doped cell has a partly filled band or bent bands, so that the shift depends on where it's read."], "structures": {"about": "Cartesian positions in Å, both relaxed in r²SCAN. The doped one has the lowest site at the interface, and began from PET-MAD's relaxed structure. Atoms count from 1.", "cell": [[7.6995, 0.0, 0.0], [-3.8497, 6.668, 0.0], [0.0, 0.0, 57.3353]], "boundary_z": 27.82, "clean": ["Si 3.849 0.006 0.681", "Si -1.934 3.334 0.719", "Si 1.935 3.334 0.684", "Si 0.000 -0.005 0.722", "Si 0.005 2.226 1.476", "Si -1.918 5.559 1.490", "Si 1.918 5.554 1.479", "Si 3.846 2.219 1.494", "Si 0.002 2.225 3.837", "Si -1.921 5.558 3.847", "Si 1.920 5.555 3.838", "Si 3.847 2.220 3.849", "Si 1.923 1.111 4.634", "Si 5.777 1.110 4.624", "Si 3.849 4.446 4.624", "Si 0.001 4.444 4.634", "Si 1.923 1.111 6.990", "Si 5.776 1.111 6.983", "Si 3.849 4.446 6.983", "Si 0.000 4.444 6.989", "Si 3.850 0.000 7.771", "Si -1.926 3.333 7.771", "Si 1.926 3.334 7.774", "Si -0.001 -0.001 7.773", "Si 3.849 0.000 10.129", "Si -1.926 3.333 10.129", "Si 1.925 3.334 10.131", "Si -0.001 -0.001 10.130", "Si -0.001 2.222 10.915", "Si -1.925 5.556 10.915", "Si 1.924 5.556 10.916", "Si 3.849 2.222 10.916", "Si -0.001 2.222 13.273", "Si -1.926 5.556 13.273", "Si 1.924 5.556 13.273", "Si 3.849 2.222 13.273", "Si 1.924 1.111 14.059", "Si 5.774 1.111 14.059", "Si 3.849 4.445 14.059", "Si -0.001 4.445 14.059", "Si 1.924 1.111 16.417", "Si 5.773 1.111 16.415", "Si 3.848 4.445 16.417", "Si -0.001 4.445 16.416", "Si 3.849 -0.001 17.203", "Si -1.925 3.333 17.201", "Si 1.923 3.334 17.203", "Si -0.002 0.000 17.202", "Si 3.849 -0.001 19.561", "Si -1.926 3.333 19.558", "Si 1.922 3.334 19.561", "Si -0.003 0.000 19.558", "Si -0.002 2.221 20.348", "Si -1.928 5.556 20.342", "Si 1.925 5.556 20.349", "Si 3.849 2.223 20.343", "Si -0.003 2.221 22.707", "Si -1.929 5.556 22.698", "Si 1.925 5.557 22.708", "Si 3.849 2.224 22.698", "Si 1.928 1.109 23.485", "Si 5.769 1.112 23.493", "Si 3.851 4.442 23.494", "Si -0.004 4.447 23.483", "Si 1.929 1.109 25.842", "Si 5.766 1.114 25.853", "Si 3.852 4.442 25.856", "Si -0.006 4.449 25.838", "Si 3.848 -0.005 26.650", "Si -1.917 3.334 26.647", "Si 1.914 3.334 26.613", "Si -0.001 0.005 26.610", "Si 3.831 -0.016 29.013", "Si -1.897 3.345 29.009", "Ge 1.891 3.325 29.007", "Ge 0.019 0.018 29.002", "Si -0.025 2.229 29.863", "Si -1.913 5.544 29.814", "Ge 1.910 5.573 29.867", "Ge 3.872 2.216 29.812", "Si -0.023 2.210 32.226", "Ge -1.953 5.546 32.211", "Si 1.948 5.569 32.261", "Ge 3.871 2.238 32.247", "Ge 1.904 1.124 33.081", "Si 5.791 1.102 33.052", "Si 3.832 4.455 33.085", "Ge 0.017 4.436 33.043", "Si 1.944 1.122 35.480", "Ge 5.750 1.103 35.447", "Si 3.831 4.435 35.451", "Ge 0.018 4.459 35.477", "Si 3.830 0.011 36.308", "Ge -1.947 3.348 36.316", "Si 1.943 3.324 36.272", "Ge 0.019 -0.010 36.275", "Si 3.829 -0.010 38.675", "Si -1.906 3.345 38.712", "Ge 1.901 3.325 38.669", "Ge 0.019 0.013 38.708", "Si -0.018 2.234 39.535", "Si -1.905 5.547 39.502", "Ge 1.901 5.570 39.541", "Ge 3.868 2.212 39.504", "Si -0.020 2.213 41.903", "Ge -1.947 5.548 41.898", "Si 1.943 5.567 41.938", "Ge 3.868 2.235 41.936", "Ge 1.901 1.125 42.769", "Si 5.795 1.101 42.729", "Si 3.832 4.457 42.762", "Ge 0.018 4.434 42.732", "Si 1.943 1.122 45.165", "Ge 5.753 1.102 45.126", "Si 3.831 4.436 45.129", "Ge 0.019 4.457 45.165", "Si 3.831 0.012 45.989", "Ge -1.949 3.347 45.998", "Si 1.946 3.323 45.955", "Ge 0.019 -0.012 45.961", "Si 3.830 -0.009 48.356", "Si -1.907 3.344 48.395", "Ge 1.905 3.324 48.351", "Ge 0.020 0.011 48.393", "Si -0.016 2.235 49.214", "Si -1.903 5.546 49.187", "Ge 1.900 5.569 49.220", "Ge 3.868 2.210 49.191", "Si -0.018 2.214 51.580", "Ge -1.943 5.547 51.586", "Si 1.942 5.566 51.615", "Ge 3.868 2.233 51.625", "Ge 1.897 1.125 52.456", "Si 5.800 1.098 52.406", "Si 3.830 4.459 52.439", "Ge 0.023 4.431 52.422", "Si 1.938 1.123 54.853", "Ge 5.762 1.098 54.800", "Si 3.825 4.440 54.803", "Ge 0.024 4.452 54.857", "Si 3.834 0.016 55.653", "Ge -1.958 3.345 55.661", "Si 1.955 3.322 55.658", "Ge 0.020 -0.018 55.666"], "doped": ["Si 3.853 0.005 0.664", "Si -1.930 3.333 0.702", "Si 1.939 3.332 0.668", "Si 0.004 -0.006 0.706", "Si 0.009 2.225 1.466", "Si -1.914 5.557 1.480", "Si 1.923 5.553 1.469", "Si 3.850 2.218 1.484", "Si 0.007 2.224 3.833", "Si -1.916 5.557 3.843", "Si 1.925 5.554 3.835", "Si 3.851 2.219 3.845", "Si 1.927 1.110 4.635", "Si 5.781 1.109 4.626", "Si 3.854 4.445 4.627", "Si 0.005 4.442 4.636", "Si 1.927 1.110 6.997", "Si 5.780 1.110 6.992", "Si 3.853 4.444 6.992", "Si 0.004 4.443 6.998", "Si 3.854 -0.001 7.785", "Si -1.922 3.332 7.787", "Si 1.930 3.332 7.788", "Si 0.004 -0.002 7.787", "Si 3.853 -0.002 10.149", "Si -1.922 3.331 10.153", "Si 1.929 3.331 10.150", "Si 0.003 -0.002 10.150", "Si 0.004 2.220 10.943", "Si -1.921 5.555 10.943", "Si 1.928 5.554 10.940", "Si 3.852 2.219 10.944", "Si 0.004 2.219 13.308", "Si -1.922 5.556 13.308", "Si 1.927 5.554 13.302", "Si 3.851 2.219 13.308", "Si 1.928 1.108 14.109", "Si 5.777 1.107 14.095", "Si 3.852 4.443 14.096", "Si 0.004 4.443 14.095", "Si 1.927 1.109 16.478", "Si 5.776 1.107 16.457", "Si 3.850 4.443 16.458", "Si 0.004 4.443 16.458", "Si 3.858 -0.007 17.261", "Si -1.922 3.331 17.240", "Si 1.927 3.337 17.261", "Si -0.004 -0.006 17.257", "Si 3.860 -0.008 19.627", "Si -1.923 3.331 19.598", "Si 1.925 3.341 19.628", "Si -0.008 -0.007 19.622", "Si -0.002 2.220 20.397", "Si -1.925 5.550 20.391", "Si 1.929 5.555 20.462", "Si 3.855 2.222 20.393", "Si -0.003 2.221 22.755", "Si -1.927 5.551 22.745", "Si 1.930 5.556 22.852", "Si 3.856 2.224 22.748", "Si 1.931 1.108 23.519", "Si 5.772 1.146 23.589", "Si 3.885 4.423 23.590", "Si -0.030 4.429 23.570", "Si 1.932 1.108 25.867", "Si 5.775 1.170 25.963", "Si 3.909 4.413 25.963", "Si -0.044 4.422 25.936", "Si 3.860 -0.010 26.651", "Si -1.903 3.339 26.984", "Si 1.922 3.341 26.618", "Si -0.003 -0.002 26.619", "Si 3.836 -0.044 28.987", "C -1.874 3.359 28.966", "Ge 1.877 3.324 28.990", "Ge 0.034 0.024 28.991", "Si -0.253 2.370 29.699", "Si -1.903 5.276 29.663", "Ge 1.924 5.572 29.824", "Ge 4.046 2.309 29.683", "Si -0.093 2.245 32.074", "Ge -1.959 5.470 32.067", "Si 1.944 5.566 32.209", "Ge 3.905 2.255 32.128", "Ge 1.879 1.112 32.817", "Si 5.786 1.101 32.990", "Si 3.829 4.447 33.023", "Ge 0.011 4.431 32.983", "Si 1.932 1.116 35.280", "Ge 5.745 1.101 35.376", "Si 3.831 4.427 35.380", "Ge 0.012 4.453 35.408", "Si 3.804 0.019 36.194", "Ge -1.950 3.343 36.252", "Si 1.939 3.298 36.161", "Ge 0.029 -0.007 36.169", "Si 3.814 -0.006 38.573", "Si -1.907 3.341 38.645", "Ge 1.900 3.305 38.569", "Ge 0.026 0.013 38.611", "Si -0.017 2.228 39.460", "Si -1.907 5.546 39.426", "Ge 1.897 5.564 39.423", "Ge 3.864 2.206 39.428", "Si -0.018 2.208 41.831", "Ge -1.948 5.545 41.826", "Si 1.941 5.563 41.838", "Ge 3.866 2.230 41.864", "Ge 1.901 1.120 42.706", "Si 5.794 1.093 42.652", "Si 3.827 4.455 42.685", "Ge 0.021 4.432 42.657", "Si 1.945 1.118 45.105", "Ge 5.754 1.095 45.056", "Si 3.829 4.434 45.060", "Ge 0.021 4.455 45.097", "Si 3.833 0.008 45.930", "Ge -1.948 3.343 45.931", "Si 1.947 3.321 45.896", "Ge 0.020 -0.016 45.902", "Si 3.833 -0.012 48.304", "Si -1.905 3.341 48.337", "Ge 1.906 3.321 48.298", "Ge 0.021 0.007 48.340", "Si -0.016 2.232 49.165", "Si -1.901 5.542 49.138", "Ge 1.902 5.565 49.175", "Ge 3.871 2.208 49.142", "Si -0.015 2.212 51.538", "Ge -1.940 5.544 51.543", "Si 1.945 5.564 51.575", "Ge 3.872 2.230 51.583", "Ge 1.900 1.122 52.419", "Si 5.803 1.096 52.371", "Si 3.833 4.457 52.404", "Ge 0.026 4.428 52.387", "Si 1.941 1.121 54.824", "Ge 5.765 1.095 54.771", "Si 3.829 4.438 54.774", "Ge 0.027 4.450 54.828", "Si 3.837 0.015 55.630", "Ge -1.955 3.343 55.639", "Si 1.959 3.321 55.635", "Ge 0.024 -0.019 55.643"]}, "run_times": ["r²SCAN relaxation in our DFT code, 18 runs (144 atoms): 94 to 156 s each on 16 vCPUs (AMD EPYC).", "search of the dopant's sites with the learned potential PET-MAD (144 atoms): 530 s on 16 vCPUs (Intel Xeon).", "r²SCAN single point in our DFT code, 31 runs (2 to 144 atoms): 4 to 231 s each on 16 vCPUs (AMD EPYC).", "HSE06 single point in our DFT code, 5 runs (144 atoms): 113 to 141 s each on 32 vCPUs (AMD EPYC).", "HSE06 single point in our DFT code, 7 runs (2 to 144 atoms): 7 to 106 s each on 16 vCPUs (AMD EPYC).", "r²SCAN relaxation in our DFT code, 4 runs (432 atoms): 217 to 392 s each on 32 vCPUs (AMD EPYC).", "r²SCAN single point in our DFT code, 4 runs (432 atoms): 144 to 353 s each on 32 vCPUs (AMD EPYC).", "r²SCAN band edges of a bulk crystal in our DFT code, 4 runs (2 to 8 atoms): 4 to 33 s each on 16 vCPUs (AMD EPYC).", "HSE06 band edges of a bulk crystal in our DFT code, 2 runs (2 to 8 atoms): 6 to 48 s each on 16 vCPUs (AMD EPYC)."]}